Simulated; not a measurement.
{"formula": "YMgNi4", "space_group": "F-43m", "property": "surface energy and work function", "of": {"face": "(1 1 1)", "terminations": ["half a plane of Mg, with Ni at 0.48 Å beneath it as cut", "half a plane of Mg, with 3 Ni at 1.50 Å beneath it as cut"]}, "method": {"name": "r²SCAN on a slab", "program": "dft", "known_error": "In our r²SCAN tests on four faces of Fe and Ni, work functions were 0.25 to 1.0 eV too low, and Fe's mean surface energy matched measurement; other magnets' are untested."}, "notes": ["The slab was started in the crystal's magnetic order, and no other was tried at the face.", "The surface stress is rough: in our test on one face of a metal, it went from 0.8 to 1.9 N/m with the mesh and the thickness.", "The cut leaves half of one plane on each side, and a face that ends in a whole plane can have very different values.", "The cut breaks 28.7 Mg–Ni (2.88 Å), 14.4 Ni–Ni (2.43 Å), 14.4 Y–Ni (2.88 Å) and 9.6 Y–Mg (3.01 Å) bonds per nm², for the two new faces together.", "The slab's two sides differ, so its energy and stress are their means, and any pair of numbers is in the order of the terminations.", "The slab is bare and stoichiometric. A learned potential (PET-OMat) chose its cut and starting positions, from which r²SCAN relaxed it, with its middle held. A reconstruction may have been missed, and no other thickness was tried."], "caution": "The crystal's structure or ground state is in some doubt; see the notes after the results.", "structure": {"cell": {"a": 6.944}, "sites": [["Y", "4a", 0, 0, 0], ["Mg", "4c", 0.25, 0.25, 0.25], ["Ni", "16e", 0.6236, 0.6236, 0.6236]], "relaxed_in": "r²SCAN", "starting_structure": "a calculated one from the Materials Project", "slab": {"atoms": 36, "thickness_A": 12.0, "surface_cell": {"a": 4.91, "b": 8.5, "gamma": 90.0}}}, "values": {"mean_surface_energy_J_per_m2": 1.84, "work_function_eV": [3.88, 3.7], "mean_tensile_surface_stress_averaged_over_directions_N_per_m": 1.5, "outer_atoms_move_out_from_slab_middle_A": [{"Mg": -0.04}, {"Mg": -0.12}]}, "ground_state": {"method": "r²SCAN", "program": "dft", "energy_above_hull_meV_per_atom": 0, "magnetic_order": "ferromagnetic", "kind_of_order_is_decided_in_this_method": false}, "notes_on_the_results": {"notes": ["Another cut of this face gives 1.9 J/m², as the mean of its two sides.", "Another cut of this face gives 1.92 J/m², as the mean of its two sides.", "The remaining notes are on the crystal's structure and ground state.", "The magnetic order is undecided, since the lowest states are too close to rank with confidence. DFT often gives a metal weak moments that the real one lacks, so this one's may not be real."]}, "run_times": {"this_property": ["The learned potential PET-OMat, first guess at the structure, which DFT may not use (6 atoms): 7 s on 4 vCPUs (AMD EPYC).", "The learned potential PET-OMat, screening and relaxations of candidate slabs, 3 runs (at most 96 atoms): from 58 s (1 face) to 2.5 min (7 faces) on 16 vCPUs (AMD EPYC), summing to 4.5 min.", "r²SCAN relaxation in a fixed cell, 8 runs (spin-polarised, cell with vacuum, 4 steps): from 47 s (18 atoms, 64 k-points) to 3.9 min (60 atoms, 20 k-points) on 16 vCPUs, summing to 14 min.", "r²SCAN single point, 12 runs (spin-polarised): from 18 s (18 atoms, 121 k-points, cell with vacuum) to 4.9 min (60 atoms, 42 k-points, cell with vacuum) on 16 vCPUs, summing to 22 min.", "r²SCAN single point, 2 runs (6 atoms, spin-polarised): 2.6 min (2,057 k-points) and 3.1 min (2,299 k-points) on 4 vCPUs (Intel Xeon).", "Together these used 11 vCPU-hours.", "These runs were for 8 cuts of its faces together."]}}